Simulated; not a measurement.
{"fragment": "CH4", "formula": "CH4", "face": "CsCl-type RuSi(110)", "about": "Part of a network of reactions for the thermal atomic layer deposition of RuSi on itself. The slab was cut from the crystal at rev-vdW-DF2's lattice (a = 2.931 Å), and is 6.3 Å thick, with its lowest 50% of atoms held and Ru and Si outermost. In rev-vdW-DF2 it had the lowest surface energy of 8 endings of 5 low-index faces that aren't polar, each in its smallest cell, at chemical potentials midway between those of the film's equilibria with its two neighbouring solids. In rev-vdW-DF2's tests of this slab with Cl, CO and an adatom, a finer k-mesh than the energies' moved an energy of adsorption by up to 0.03 eV (1.5%), a wider cell (where the site was the same) by 0.02 eV (1.1%), and more held layers by 0.04 eV (2.2%), where the percentages are of those energies' mean size. The film is taken to be this form of the crystal, though it may grow in another, or be amorphous.", "method": "Plane-wave PAW DFT. rev-vdW-DF2 made the structures and vibrations, from starts that learned potentials proposed, and r²SCAN+rVV10, optB88-vdW and RPBE are single points on those structures. optB88-vdW is close kin to rev-vdW-DF2, so their agreement shows little, and RPBE has no dispersion, so it binds large fragments too weakly. A star marks what is adsorbed. Each fragment is alone in its cell on a clean face, where a film that grows is crowded and rough. Energies are electronic, with no zero-point energy unless they say so. The slab is Ru32Si32, with its lowest 32 atoms held, in a cell of 0.97 nm² by 25 Å, with a dipole correction. Its k-mesh is 2×2 shifted for structures and 3×3 for energies, which are extrapolated from a Gaussian smearing of 0.2 eV. Each energy had a search for lower electronic states. rev-vdW-DF2's also tested for a magnet, and the other methods have spin only where it found one. Free molecules and solids were relaxed in rev-vdW-DF2 too, in cells and meshes of their own, and each method has one cutoff for them and the slab. Atoms count as bonded within 1.22 times the sum of their covalent radii plus 0.1 Å, and hollows of different stacking aren't told apart. Wavenumbers are with the slab held still, so by the reduced mass the stretch of a bond to one of its atoms is too low, by up to about half where that atom is much the lighter.", "search": "The learned potential PET-MAD relaxed 32 starts, which were made by docking it at random sites. It then tried 16 changes to the lowest. Another learned potential relaxed 96 more starts. DFT relaxed 5 of the proposed structures.", "known_errors": ["Against 9 binding energies of H, O and small molecules on Ru, Rh and Ir, derived from measurements, the mean absolute error was 0.33 eV (29% of the mean size) in rev-vdW-DF2, 0.49 (43%) in r²SCAN+rVV10, 0.33 (29%) in optB88-vdW and 0.29 (25%) in RPBE. In rev-vdW-DF2, all of them were too strong. RPBE's error is mostly that of NH₃ and two alkanes, which it binds too weakly or not at all. In rev-vdW-DF2, 7 differences between them of over 0.2 eV (0.61 on average) were 25% off, and 100% had the right sign. So rev-vdW-DF2 missed our pass mark (0.2 eV and 25%, with differences under 50% off and 85% right in sign). Trends between faces are barely tested. No measured case had a halogen, a precursor or a large ligand, or was on Mo or a compound.", "A random 75 early fragments were searched again, about three times as hard and from another seed. In rev-vdW-DF2 that found a state over 0.1 eV lower (3% of a mean formation energy) in 6 of them, by at most 0.8 eV. The larger ones among them had had about 50 to 65 starts on PET-MAD, where later ones have 112."], "adsorption_energy_eV": {"reaction": "CH4(g) → CH4*", "rev-vdW-DF2": -0.13, "r²SCAN+rVV10": -0.15, "optB88-vdW": -0.16, "RPBE": 0.08, "range": "0.24 eV, 185% of their mean size (0.03 eV without RPBE)", "signs": "differ, but only by RPBE's"}, "desorption": {"about": "Whole, by detailed balance with an ideal gas, assuming that every collision sticks with no barrier, on 15 sites a nm². It may react sooner. The adsorbate's atoms vibrate harmonically on a rigid slab, with imaginary modes and those under 50 cm⁻¹ raised to that, which understates the entropy of what is loosely bound.", "°C": [200, 300, 400], "rev-vdW-DF2_zero_point_change_on_adsorbing_eV": 0.02, "free_energy_of_adsorption_at_10_Pa_eV": {"rev-vdW-DF2": [0.67, 0.82, 0.97], "r²SCAN+rVV10": [0.64, 0.8, 0.94], "optB88-vdW": [0.63, 0.78, 0.93]}, "log10_rate_constant_per_s": {"rev-vdW-DF2": [11.4, 11.5, 11.5], "r²SCAN+rVV10": [11.2, 11.3, 11.3], "optB88-vdW": [11.1, 11.2, 11.2], "range": [0.3, 0.3, 0.3]}, "unbound_at_this_structure_or_too_weakly_bound_for_a_rate_in": ["RPBE"]}, "in_rev-vdW-DF2": {"bonded": "no bond to the slab", "bonds_to_the_slab_Å": "none, and the nearest contact is 3.04 Å", "own_bonds_Å": {"C1–H2": 1.1, "C1–H3": 1.1, "C1–H4": 1.1, "C1–H5": 1.1}, "bader_charge_e": -0.02, "bader_charges_e": {"C1": -0.01, "H2": -0.0, "H3": -0.01, "H4": -0.0, "H5": 0.0}, "work_function_eV": {"clean": 5.14, "with_it": 5.05}, "largest_move_of_a_slab_atom_Å": 0.01, "wavenumbers_cm-1": "4i 23 46 60 100 106 1278 1285 1286 1496 1499 2931 3025 3049 3055", "structure_Å": "C1 0.00 0.00 3.57; H2 0.95 0.50 3.33; H3 -0.14 -0.85 2.90; H4 -0.83 0.71 3.44; H5 0.02 -0.36 4.61"}, "run_times": ["a search for a fragment's poses with the learned potential PET-MAD (69 atoms): 123 s on 16 vCPUs (AMD EPYC).", "relaxations with a learned potential, and not DFT (69 atoms): 8 s on one shared H100.", "rev-vdW-DF2 relaxation of a slab, 6 runs (64 to 69 atoms): 22 to 299 s each on 16 vCPUs (AMD EPYC).", "rev-vdW-DF2 single point on a slab, with a search for lower electronic states, 3 runs (64 to 69 atoms): 13 to 199 s each on 16 vCPUs (AMD EPYC).", "r²SCAN+rVV10 single point on a slab, with a search for lower electronic states, 2 runs (64 to 69 atoms): 79 to 141 s each on 16 vCPUs (AMD EPYC).", "optB88-vdW single point on a slab, with a search for lower electronic states, 2 runs (64 to 69 atoms): 22 to 47 s each on 16 vCPUs (AMD EPYC).", "RPBE single point on a slab, with a search for lower electronic states, 2 runs (64 to 69 atoms): 19 to 37 s each on 16 vCPUs (AMD EPYC).", "rev-vdW-DF2 force constants of an adsorbate by finite differences in the DFT code (69 atoms): 493 s on 16 vCPUs (AMD EPYC)."]}